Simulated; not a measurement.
{"material": "Y(0001) on VB(101) (CrB structure)", "family": "metal films on borides", "design": {"metal": "Y(0001)", "substrate": "VB(101)"}, "interface": "Y(0001) on VB(101) (CrB structure)", "metal_structure": "hcp", "model": "A clean film on a clean face, at 0 K. It is strained to a common cell with at least six of its atoms to a layer, and never to a smaller one or a multiple of that, even where the two lattices match, so it usually meets the face at many different sites. The work of adhesion is the work to part them, or twice the metal's surface energy if that is less. The contact angle follows from it by the Young–Dupré equation.", "method": "r²SCAN+rVV10 with PAW at 450 eV, in the DFT code. The learned potential PET-MAD searched for the face's reconstruction and the film's placing, and DFT relaxed the lowest that it found, with the ceramic's lower half held and the film's outer layers rigid. There is no dipole correction. Each material's crystal and surface energy, and an insulator's band edges, were calculated once beforehand, and aren't among this design's timed runs.", "check_against_measurements": {"summary": "The work of adhesion was compared with published wetting, mostly read at second hand (Samsonov 1973, Passerone 2006 and 2007, and others). Nearly all is of liquid drops, whose works were divided by 0.78, the median ratio of the liquids' measured tensions to the calculated surface energies. On 18 pairs, changes were 1.21 J/m² off, against 1.36 for predicting none. All 18 were calculated to wet fully, though 13 were measured at over 90°, perhaps on oxidised faces. Each value is then twice the metal's surface energy, whatever the substrate. With one disputed pair, Cu on TiB₂, the method is no better than predicting no change. The height is unchecked. Those pairs are all on TiB₂, ZrB₂ and HfB₂, so the other borides are unchecked, as are films of Sb, Bi and compounds.", "properties": {"work of adhesion": {"bar": "missed, with an error in a change of 1.21 J/m² where at most 0.45 was allowed, and 55% of signs right where 80% were needed", "least_change_taken_as_resolved": "1.3 J/m²"}}}, "known_limit": "The work to part is the strained film's, while the metal's surface energy is the unstrained one. The contact angle, the cap on the work of adhesion and any interface energy therefore mix the two, and may be biased where the strain changes the film's area by over 5%, as it does in this cell. The size of that bias wasn't calculated.", "warnings": ["To fit the cell, the film is strained by over 7% in one direction, far more than a thick film would hold. The work to part is that strained film's, while the metal's surface energy, which sets the contact angle and caps the work of adhesion, is the unstrained one."], "work_of_adhesion_J_per_m2": 2.42, "work_to_part_J_per_m2": 3.22, "work_to_part_before_sides_relax_J_per_m2": 3.55, "work_to_part_by_PET_MAD_J_per_m2": 2.84, "given_back_as_sides_relax_J_per_m2": {"film": 0.26, "ceramic": 0.08}, "contact_angle_degrees": 0, "metal_surface_energy_J_per_m2": 1.21, "ceramic_surface_energy_mean_of_both_faces_J_per_m2": 3.91, "first_layer_above_highest_ceramic_atom_angstrom": 1.94, "first_layer_to_nearest_ceramic_atom": {"Y–V": {"least_angstrom": 2.73, "mean_angstrom": 2.91, "film_atoms": 8, "film_atoms_near_the_least": 6, "near_means_within_angstrom": 0.35}, "Y–B": {"least_angstrom": 2.4, "mean_angstrom": 2.6, "film_atoms": 8, "film_atoms_near_the_least": 6, "near_means_within_angstrom": 0.35}}, "in_the_top_angstrom_of_a_cell_of_the_bare_face": "4 B and 2 V", "area_angstrom2": 101.4, "film_principal_strains": [0.0901, -0.0013], "angle_as_laid_between_film_shortest_in_plane_bond_and_face_shortest_repeat_degrees": 32.2, "k_mesh": [3, 2, 1], "crystals": ["VB is indexed in Cmcm, with a = 3.025 Å, b = 7.993 Å, c = 2.954 Å, as DFT relaxed it. It started from the Crystallography Open Database's entry 2107291, which PET-MAD relaxed first."], "structure_relaxed_by_PET_MAD": {"cell_angstrom": [[0.0, 7.993, 0.0], [-12.685, 0.0, 0.0], [0.0, 0.0, 28.963]], "elements": ["V", "V", "V", "V", "V", "V", "B", "B", "B", "B", "B", "B", "V", "V", "V", "V", "V", "V", "B", "B", "B", "B", "B", "B", "V", "V", "V", "V", "V", "V", "B", "B", "B", "B", "B", "B", "V", "V", "V", "V", "V", "V", "B", "B", "B", "B", "B", "B", "V", "V", "V", "B", "B", "B", "V", "V", "V", "B", "B", "B", "V", "V", "V", "V", "V", "V", "B", "B", "B", "B", "B", "B", "V", "V", "V", "V", "V", "V", "B", "B", "B", "B", "B", "B", "V", "V", "V", "V", "V", "V", "B", "B", "B", "B", "B", "B", "Y", "Y", "Y", "Y", "Y", "Y", "Y", "Y", "Y", "Y", "Y", "Y", "Y", "Y", "Y", "Y", "Y", "Y", "Y", "Y", "Y", "Y", "Y", "Y", "Y", "Y", "Y", "Y", "Y", "Y", "Y", "Y"], "positions_angstrom": [[-7.904, 5.207, 5.536], [-3.676, 5.207, 5.536], [-12.132, 5.207, 5.536], [-5.79, 6.782, 5.536], [-1.561, 6.782, 5.536], [-10.018, 6.782, 5.536], [-7.862, 7.44, 5.5], [-3.634, 7.44, 5.5], [-12.09, 7.44, 5.5], [-5.748, 4.549, 5.5], [-1.52, 4.549, 5.5], [-9.977, 4.549, 5.5], [-6.819, 1.156, 6.544], [-2.591, 1.156, 6.544], [-11.048, 1.156, 6.544], [-4.705, 2.84, 6.545], [-0.477, 2.84, 6.545], [-8.934, 2.84, 6.545], [-6.813, 3.463, 6.384], [-2.584, 3.463, 6.384], [-11.041, 3.463, 6.384], [-4.698, 0.533, 6.384], [-0.47, 0.533, 6.384], [-8.927, 0.533, 6.384], [-5.725, 5.187, 7.592], [-1.497, 5.187, 7.592], [-9.954, 5.187, 7.592], [-7.839, 6.803, 7.592], [-3.611, 6.803, 7.592], [-12.068, 6.803, 7.592], [-5.718, 7.508, 7.57], [-1.49, 7.508, 7.57], [-9.947, 7.508, 7.57], [-7.833, 4.482, 7.57], [-3.604, 4.482, 7.57], [-12.061, 4.482, 7.57], [-4.645, 1.181, 8.627], [-0.416, 1.181, 8.627], [-8.873, 1.181, 8.627], [-6.759, 2.816, 8.627], [-2.53, 2.816, 8.627], [-10.987, 2.816, 8.627], [-4.645, 3.495, 8.627], [-0.416, 3.495, 8.627], [-8.873, 3.495, 8.627], [-6.759, 0.502, 8.627], [-2.53, 0.502, 8.627], [-10.987, 0.502, 8.627], [-7.791, 5.182, 9.715], [-3.562, 5.189, 9.706], [-12.01, 5.166, 9.719], [-7.784, 7.492, 9.692], [-3.558, 7.494, 9.709], [-12.015, 7.476, 9.712], [-5.667, 6.825, 9.72], [-1.448, 6.808, 9.714], [-9.905, 6.801, 9.707], [-5.672, 4.514, 9.712], [-1.442, 4.499, 9.693], [-9.901, 4.497, 9.71], [-6.696, 1.187, 10.749], [-2.467, 1.17, 10.77], [-10.932, 1.18, 10.714], [-4.589, 2.818, 10.715], [-0.353, 2.81, 10.75], [-8.808, 2.827, 10.771], [-6.716, 3.522, 10.755], [-2.484, 3.504, 10.724], [-10.936, 3.496, 10.759], [-4.595, 0.501, 10.76], [-0.373, 0.475, 10.756], [-8.827, 0.494, 10.724], [-5.622, 5.192, 11.843], [-1.368, 5.133, 11.755], [-9.854, 5.145, 11.824], [-7.71, 6.858, 11.754], [-3.511, 6.846, 11.824], [-11.964, 6.799, 11.844], [-5.605, 7.52, 11.962], [-1.405, 7.461, 11.932], [-9.842, 7.434, 11.913], [-7.748, 4.531, 11.931], [-3.499, 4.558, 11.912], [-11.947, 4.471, 11.961], [-4.52, 1.317, 12.778], [-0.29, 1.16, 12.803], [-8.773, 1.155, 12.748], [-6.634, 2.839, 12.803], [-2.432, 2.844, 12.749], [-10.861, 2.684, 12.778], [-4.552, 3.466, 12.712], [-0.34, 3.406, 12.901], [-8.776, 3.45, 12.958], [-6.683, 0.593, 12.901], [-2.435, 0.548, 12.957], [-10.895, 0.534, 12.713], [-7.972, 5.605, 14.393], [-8.055, 2.089, 15.255], [-4.636, 4.043, 15.041], [-1.626, 6.391, 14.392], [-5.064, -0.452, 14.709], [-1.709, 1.904, 15.252], [-11.407, 4.449, 14.712], [-10.976, -0.06, 15.039], [-8.86, 4.134, 17.827], [-8.782, -0.094, 17.865], [-5.57, 1.988, 17.84], [-2.436, 4.1, 17.864], [-5.704, 5.963, 17.817], [-2.512, -0.122, 17.833], [-11.91, 2.02, 17.838], [-12.052, 6.034, 17.816], [-7.879, 6.008, 20.621], [-7.879, 2.011, 20.621], [-4.708, 4.009, 20.621], [-1.537, 6.008, 20.621], [-4.708, 0.012, 20.621], [-1.537, 2.011, 20.621], [-11.05, 4.009, 20.621], [-11.05, 0.012, 20.621], [-8.936, 4.009, 23.463], [-8.936, 0.012, 23.463], [-5.765, 2.011, 23.463], [-2.594, 4.009, 23.463], [-5.765, 6.008, 23.463], [-2.594, 0.012, 23.463], [-12.108, 2.011, 23.463], [-12.108, 6.008, 23.463]]}, "structure_relaxed_by_DFT": {"cell_angstrom": [[0.0, 7.993, 0.0], [-12.685, 0.0, 0.0], [0.0, 0.0, 28.963]], "elements": ["V", "V", "V", "V", "V", "V", "B", "B", "B", "B", "B", "B", "V", "V", "V", "V", "V", "V", "B", "B", "B", "B", "B", "B", "V", "V", "V", "V", "V", "V", "B", "B", "B", "B", "B", "B", "V", "V", "V", "V", "V", "V", "B", "B", "B", "B", "B", "B", "V", "V", "V", "B", "B", "B", "V", "V", "V", "B", "B", "B", "V", "V", "V", "V", "V", "V", "B", "B", "B", "B", "B", "B", "V", "V", "V", "V", "V", "V", "B", "B", "B", "B", "B", "B", "V", "V", "V", "V", "V", "V", "B", "B", "B", "B", "B", "B", "Y", "Y", "Y", "Y", "Y", "Y", "Y", "Y", "Y", "Y", "Y", "Y", "Y", "Y", "Y", "Y", "Y", "Y", "Y", "Y", "Y", "Y", "Y", "Y", "Y", "Y", "Y", "Y", "Y", "Y", "Y", "Y"], "positions_angstrom": [[-7.904, 5.207, 5.536], [-3.676, 5.207, 5.536], [-12.132, 5.207, 5.536], [-5.79, 6.782, 5.536], [-1.561, 6.782, 5.536], [-10.018, 6.782, 5.536], [-7.862, 7.44, 5.5], [-3.634, 7.44, 5.5], [-12.09, 7.44, 5.5], [-5.748, 4.549, 5.5], [-1.52, 4.549, 5.5], [-9.977, 4.549, 5.5], [-6.819, 1.156, 6.544], [-2.591, 1.156, 6.544], [-11.048, 1.156, 6.544], [-4.705, 2.84, 6.545], [-0.477, 2.84, 6.545], [-8.934, 2.84, 6.545], [-6.813, 3.463, 6.384], [-2.584, 3.463, 6.384], [-11.041, 3.463, 6.384], [-4.698, 0.533, 6.384], [-0.47, 0.533, 6.384], [-8.927, 0.533, 6.384], [-5.725, 5.187, 7.592], [-1.497, 5.187, 7.592], [-9.954, 5.187, 7.592], [-7.839, 6.803, 7.592], [-3.611, 6.803, 7.592], [-12.068, 6.803, 7.592], [-5.718, 7.508, 7.57], [-1.49, 7.508, 7.57], [-9.947, 7.508, 7.57], [-7.833, 4.482, 7.57], [-3.604, 4.482, 7.57], [-12.061, 4.482, 7.57], [-4.645, 1.181, 8.627], [-0.416, 1.181, 8.627], [-8.873, 1.181, 8.627], [-6.759, 2.816, 8.627], [-2.53, 2.816, 8.627], [-10.987, 2.816, 8.627], [-4.645, 3.495, 8.627], [-0.416, 3.495, 8.627], [-8.873, 3.495, 8.627], [-6.759, 0.502, 8.627], [-2.53, 0.502, 8.627], [-10.987, 0.502, 8.627], [-7.792, 5.181, 9.709], [-3.566, 5.181, 9.707], [-12.013, 5.163, 9.716], [-7.787, 7.494, 9.695], [-3.56, 7.498, 9.707], [-12.016, 7.479, 9.713], [-5.67, 6.827, 9.716], [-1.449, 6.81, 9.71], [-9.908, 6.809, 9.708], [-5.674, 4.511, 9.713], [-1.444, 4.496, 9.695], [-9.902, 4.492, 9.707], [-6.694, 1.202, 10.724], [-2.469, 1.18, 10.745], [-10.933, 1.18, 10.706], [-4.59, 2.817, 10.706], [-0.352, 2.795, 10.724], [-8.811, 2.817, 10.745], [-6.717, 3.52, 10.75], [-2.484, 3.507, 10.726], [-10.939, 3.487, 10.754], [-4.597, 0.51, 10.754], [-0.374, 0.477, 10.75], [-8.827, 0.49, 10.727], [-5.637, 5.182, 11.828], [-1.375, 5.143, 11.75], [-9.864, 5.126, 11.8], [-7.717, 6.848, 11.75], [-3.521, 6.865, 11.8], [-11.979, 6.809, 11.828], [-5.613, 7.508, 11.955], [-1.408, 7.468, 11.931], [-9.848, 7.408, 11.953], [-7.751, 4.523, 11.93], [-3.505, 4.584, 11.954], [-11.955, 4.484, 11.955], [-4.509, 1.292, 12.788], [-0.289, 1.176, 12.795], [-8.77, 1.142, 12.753], [-6.632, 2.822, 12.795], [-2.428, 2.856, 12.752], [-10.852, 2.706, 12.789], [-4.558, 3.45, 12.716], [-0.338, 3.385, 12.829], [-8.758, 3.412, 12.911], [-6.681, 0.613, 12.828], [-2.415, 0.588, 12.911], [-10.9, 0.549, 12.717], [-8.142, 5.546, 14.391], [-8.132, 2.059, 15.249], [-4.724, 4.06, 15.032], [-1.799, 6.45, 14.394], [-5.359, -0.443, 14.736], [-1.781, 1.948, 15.246], [-11.7, 4.445, 14.737], [-11.068, -0.059, 15.034], [-8.87, 4.139, 17.798], [-8.747, -0.151, 17.782], [-5.557, 1.96, 17.755], [-2.404, 4.163, 17.779], [-5.725, 5.974, 17.792], [-2.524, -0.121, 17.8], [-11.892, 2.055, 17.748], [-12.065, 6.032, 17.791], [-7.886, 6.005, 20.56], [-7.886, 2.009, 20.56], [-4.715, 4.007, 20.56], [-1.544, 6.005, 20.56], [-4.715, 0.01, 20.56], [-1.544, 2.009, 20.56], [-11.058, 4.007, 20.56], [-11.058, 0.01, 20.56], [-8.944, 4.007, 23.402], [-8.944, 0.01, 23.402], [-5.772, 2.009, 23.402], [-2.601, 4.007, 23.402], [-5.772, 6.005, 23.402], [-2.601, 0.01, 23.402], [-12.115, 2.009, 23.402], [-12.115, 6.005, 23.402]]}, "work_of_adhesion_is_capped": "The calculated work to part is larger than the metal's own work of cohesion, so the work of adhesion is the latter. The work to part is the interface's, and a margin of under about 0.1 J/m² doesn't settle which would break first.", "run_times": ["search of a film's placings with PET-MAD (128 atoms): 111 s on 16 vCPUs (AMD EPYC).", "r²SCAN+rVV10 relaxation of a slab, 5 runs (32 to 128 atoms): 23 to 375 s each on 16 vCPUs (AMD EPYC)."]}